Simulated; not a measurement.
{"formula": "MgAg", "space_group": "Pm-3m", "property": "the elastic constants, and the bulk, shear and Young's moduli", "method": {"name": "small strains, starting from the crystal as relaxed in SCAN", "program": "VASP 6.6.1", "run_in": "SCAN", "as_run": ["VASP strained the relaxed crystal, in SCAN."], "in_general": "The cell is strained slightly along each independent direction, its atoms are relaxed, and the elastic constants are read from the stresses, in the ground state's own method and magnetic order. The moduli are Hill's means for a dense polycrystal at 0 K. They say how a perfect crystal gives at first, and nothing of when it yields or breaks. Our DFT code, VASP or ABINIT gives the forces and stresses, and our own scripts fit the constants to them. Outside our DFT code they also relax the atoms, and they correct VASP's stress for its cutoff."}, "notes": ["VASP strained the relaxed crystal, in SCAN."], "caution": "Some of these results are doubtful; see the notes after them.", "values": {"bulk_modulus_in_GPa": 76, "shear_modulus_in_GPa": 35, "Young's_modulus_in_GPa": 90}, "structure": {"cell": {"a": 3.274}, "sites": [["Mg", "1a", 0, 0, 0], ["Ag", "1b", 0.5, 0.5, 0.5]], "relaxed_in": "SCAN", "starting_structure": "a measured one from the Crystallography Open Database"}, "notes_on_the_results": {"notes": ["Elastic constants in GPa (atoms relaxed under strains of about 2%): C₁₁ = 97.9, C₁₂ = 65.4, C₄₄ = 57.4.", "A polycrystal, by Hill's mean: bulk modulus 76.2 GPa, shear modulus 34.7 GPa, Young's modulus 90.5 GPa, Poisson's ratio 0.30. The crystal is so anisotropic that the mean is only a rough guide, since Reuss's and Voigt's bounds put the shear modulus between 28.5 and 40.9 GPa."]}, "run_times": {"this_calculation": ["The learned potential PET-OMat, finite-difference Hessian to precondition DFT's relaxation, 2 runs (2 atoms): 1 to 2 s each on 4 vCPUs (Intel Xeon).", "VASP, SCAN relaxation in a fixed cell for the elastic constants, 2 runs (2 atoms, 25×25×25 k-mesh, 1 step): 2.2 to 3.5 min each on 16 vCPUs (AMD EPYC).", "Together these used 92 vCPU-minutes."]}}